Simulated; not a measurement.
{"defect": "La in place of Hf", "place": "10.6 Å from the electrode's outer plane at interface 2, in the monoclinic HfO₂", "stack": "monoclinic HfO₂(010) between W(110) electrodes with 5.6 more O per nm²", "series": ["La in place of the oxide's cation, in a stack of monoclinic HfO₂(010) between W(110) electrodes with 5.6 more O per nm², by its depth", "Impurities in place of the oxide's cation in the middle of the oxide, in a stack of monoclinic HfO₂(010) between W(110) electrodes with 5.6 more O per nm², by the element", "La in place of the oxide's cation in the middle of the oxide, for monoclinic HfO₂ between electrodes, by the electrode"], "model": "The clean cell has 255 atoms and an area of 107 Å², with sides of 10.6 and 10.2 Å. It repeats the electrode and the oxide with no vacuum, so it's a shorted capacitor with two interfaces, whose outer planes of metal are 21.5 Å apart. The electrode is 5 atomic planes of bcc W(110). It's strained by +1.9% and −1.6% in the plane, to fit the oxide, which has r²SCAN's lattice. The oxide has 6 O atoms beyond its formula for each interface. From interface 1 to 2, its planes of 8 cations have 14, 16, 16, 16, 16, 16, 16 and 14 O atoms before, between and after them. The learned potential PET-MAD annealed its faces from 2200 K, with springs that kept the electrode whole and the layers from mixing. r²SCAN took the lowest of 3 such stacks, tried 28 local disturbances on it (none of the last round lowered it by over 0.06 eV), and relaxed its atoms and period. It is one model, and a real interface has many structures.", "method": "Plane-wave PAW DFT, with waves that fade out about a cutoff of 510 eV and end at 561, a shifted 2×2×1 k-mesh and 0.2 eV of Gaussian smearing, extrapolated to none. The meta-GGA r²SCAN and the screened hybrid HSE06 each relaxed all the atoms, and the meta-GGA LAK is a single point on r²SCAN's structures. Each functional's last run had a search for lower electronic states, and a free spin unless a note says otherwise. A hybrid gives the oxide the widest gap of these, and is the least suited to the metal. The learned potential PET-MAD relaxed 14 starts at this site. r²SCAN relaxed 3 of the resulting forms, and then the lowest with its ions moved as for a higher and a lower charge. HSE06 began from r²SCAN's lowest, from any near rival of another charge, and with those moves if a level lay near the Fermi level. Before r²SCAN's lowest form was chosen, another learned potential relaxed 64 distortions of the best so far, which gave no new form to try. The lattice is the clean stack's. Every formation energy includes r²SCAN's step to a 4×4×1 mesh, which is +0.02 eV. The oxide's band edges are its bulk's in the same functional, lined up by the potential at its inner atoms. The cell is neutral, so any charge on the defect comes from the electrodes, whose Fermi level sets it. Every value is for this cell's 9.4 × 10¹³ defects per cm², with no correction to a lone defect. Inside the oxide that density favours smaller charges, lowers a positive defect's levels and raises a negative one's. No value has vibrations or temperature.", "known_errors": "Against 10 measured barriers for electrons, in stacks with stoichiometric interfaces, HSE06 was 1.34 eV off on average (42% of their size), mostly too low. That failed our check, as it did no better between like cases than predicting no change. Against 8 measured barriers for electrons, in stacks with oxidised interfaces, HSE06 was 0.80 eV off on average (25% of their size), mostly too low. That failed our check, as it did no better between like cases than predicting no change. A defect's shift of the barrier had the measured sign in 9 of 9 cases in HSE06, as a median over sites, though 7 of those medians were under 0.1 eV. No formation energy or size of a shift was checked. Where this model's barriers differ from a real gate's, a defect inside the oxide can take another charge there, and its energy differs by about its charge times that. In r²SCAN, doubling the cell's area (at one k-point) lowered the formation energies of charged defects inside the oxide by 0.07 to 0.21 eV in HfO₂ (four cases, averaging 3.5% of their mean size) and by 0.4 to 0.5 eV in SiO₂ (three, 23%). It moved two in amorphous Al₂O₃ by −0.1 and +0.7 eV, the second of which had rebuilt the small cell's glass, and two at an interface by up to 0.06 eV. A harder search, from other random starts, agreed within 0.02 eV in 22 of 23 sampled cases, and lowered one O vacancy in a glass by 1.4 eV (23%). Both used only PET-MAD. Further starts from another learned potential lowered 5 of 50 cases by over 0.1 eV, by a median of 0.4 eV (19%) and up to 4.8, and the method says whether this case had those. No search annealed, so a lower form can still be missed, above all in a glass.", "notes": ["In HSE06 the bonding also changed over 5 Å from the defect (W1–O238), which is particular to this model, and the bands' shifts include that dipole."], "conventions": "A formation energy exchanges atoms with double hcp La and hcp Hf. A solid element has its r²SCAN structure and no spin, and a hybrid's energy for a metal is a doubtful zero. Edges and peaks count from the Fermi level, and the near atoms' places from the defect, with z rising through the oxide from interface 1 to 2. The barrier runs from the Fermi level to the oxide's conduction edge, and HSE06's is for its own relaxed stack. The bands' shift fades towards a far electrode because the two are shorted. A peak is one in the density of Kohn–Sham states on the oxide's atoms near the defect, between −5 and +2.8 eV, and isn't a charge transition level. An orbital of both spins that lay wholly on those atoms would count as two states. The defect's charge state counts from the clean site, and is inferred from the count of electrons, the spin and the electrode's gain of Bader electrons, where those agree. Other charge states are given if they were found within 0.7 eV in r²SCAN, or 0.35 in HSE06. The electrode's gain is a tenth to four fifths of the charge, since the oxide's polarisation offsets part of it, and its outer layer can take part.", "the_site_in_the_clean_stack_in_r²SCAN": [{"atom": "Hf163", "bonds_angstrom": ["O 2.04", "O 2.05", "O 2.13", "O 2.15", "O 2.15", "O 2.23", "O 2.27"], "bader_charge": 2.73}], "formation_energy_eV": {"HSE06": 1.21, "LAK": 1.62, "r²SCAN": 1.24}, "inferred_charge_state": {"HSE06": "−1", "LAK": "−1", "r²SCAN": "−1"}, "electron_barrier_of_the_clean_interface_eV": {"HSE06": 1.92, "LAK": 1.65, "r²SCAN": 1.51}, "agreement_of_the_functionals": {"formation_energy": "the same sign in all, with a spread of 0.41 eV, or 30% of its mean size"}, "relaxed_structure": {"HSE06": {"bonds_angstrom": {"La256": {"O155": 2.23, "O179": 2.27, "O151": 2.33, "O167": 2.39, "O173": 2.41, "O169": 2.42, "O147": 2.45}}, "new_bonds_between_host_atoms_angstrom": {"W1–O238": 2.37}, "largest_move_of_a_host_atom_angstrom": {"within 5 Å": 0.26, "beyond": 0.33}, "near_atoms_angstrom": {"La256": [0.0, 0.0, 0.0], "O155": [0.12, 1.94, -1.09], "O179": [-0.88, 1.04, 1.81], "O151": [-1.35, -1.06, -1.58], "O167": [1.97, 1.12, 0.74], "O173": [1.4, -1.5, 1.27], "O169": [-1.48, -1.5, 1.19], "O147": [1.48, -1.04, -1.66], "Hf159": [1.85, 2.8, -0.37], "Hf182": [-2.59, 0.0, 2.28], "Hf137": [-0.02, -2.35, -2.57], "Hf185": [-0.01, -2.27, 2.65], "Hf183": [2.74, -0.03, 2.21], "Hf157": [2.64, -2.31, -0.36], "Hf156": [-2.68, -2.33, -0.37], "O153": [0.86, -3.33, -1.0], "O142": [-2.57, 1.67, -1.88]}}, "r²SCAN": {"bonds_angstrom": {"La256": {"O155": 2.24, "O179": 2.27, "O151": 2.33, "O167": 2.4, "O173": 2.42, "O169": 2.43, "O147": 2.45}}, "largest_move_of_a_host_atom_angstrom": {"within 5 Å": 0.27, "beyond": 0.21}}}, "electrons": {"HSE06": {"oxide_edges_nearest_the_defect_in_the_clean_stack_eV": {"valence": -4.0, "conduction": 1.68}, "those_edges_as_the_layer_of_defects_shifts_them_eV": {"valence": -3.69, "conduction": 1.99}, "peaks_that_it_adds_in_that_gap": "none found", "bader_electrons_gained_by_the_electrode": -0.44, "bader_charges": {"La256": 2.18, "O155": -1.35, "O179": -1.34, "O151": -1.4, "O167": -1.35, "O173": -1.4, "O169": -1.4}, "their_changes_from_the_clean_stack": {"O155": 0.01, "O179": 0.02, "O151": 0.01, "O167": 0.01, "O173": 0.01, "O169": 0.01}, "spin_on_the_near_atoms_muB": 0.0, "shift_of_the_oxide's_bands_eV_by_distance_from_that_interface": {"4 Å": 0.08, "7 Å": 0.26, "11 Å": 0.32, "15 Å": 0.21, "18 Å": 0.11}}, "LAK": {"oxide_edges_nearest_the_defect_in_the_clean_stack_eV": {"valence": -3.38, "conduction": 1.42}, "those_edges_as_the_layer_of_defects_shifts_them_eV": {"valence": -3.05, "conduction": 1.76}, "peaks_that_it_adds_in_that_gap": "none found", "bader_electrons_gained_by_the_electrode": -0.47, "bader_charges": {"La256": 2.17, "O155": -1.35, "O179": -1.34, "O151": -1.4, "O167": -1.35, "O173": -1.4, "O169": -1.4}, "their_changes_from_the_clean_stack": {"O155": 0.02, "O179": 0.02, "O151": 0.02, "O167": 0.02, "O173": 0.01, "O169": 0.01}, "spin_on_the_near_atoms_muB": 0.0, "shift_of_the_oxide's_bands_eV_by_distance_from_that_interface": {"4 Å": 0.14, "7 Å": 0.3, "11 Å": 0.33, "15 Å": 0.21, "18 Å": 0.12}}, "r²SCAN": {"oxide_edges_nearest_the_defect_in_the_clean_stack_eV": {"valence": -3.28, "conduction": 1.3}, "those_edges_as_the_layer_of_defects_shifts_them_eV": {"valence": -2.96, "conduction": 1.62}, "peaks_that_it_adds_in_that_gap": "none found", "bader_electrons_gained_by_the_electrode": -0.43, "bader_charges": {"La256": 2.14, "O155": -1.32, "O179": -1.32, "O151": -1.37, "O167": -1.32, "O173": -1.38, "O169": -1.38}, "their_changes_from_the_clean_stack": {"O155": 0.01, "O179": 0.02, "O151": 0.02, "O167": 0.02, "O173": 0.01, "O169": 0.01}, "spin_on_the_near_atoms_muB": 0.0, "shift_of_the_oxide's_bands_eV_by_distance_from_that_interface": {"4 Å": 0.13, "7 Å": 0.29, "11 Å": 0.32, "15 Å": 0.2, "18 Å": 0.11}}}, "run_times": ["search of the defect's forms with the learned potential PET-MAD (255 atoms): 119 s on 16 vCPUs (Intel Xeon).", "relaxation with r²SCAN (255 atoms): 265 s on 16 vCPUs (AMD EPYC).", "single point with r²SCAN, 4 runs (255 atoms): 250 to 1,820 s each on 32 vCPUs (AMD EPYC, Intel Xeon).", "relaxation with r²SCAN, 5 runs (255 atoms): 524 to 1,135 s each on 32 vCPUs (AMD EPYC, Intel Xeon).", "relaxations with a learned potential, and not DFT (255 atoms): 8 s on one shared H100.", "single point with HSE06, 2 runs (255 atoms): 220 s each on one H200.", "relaxation with HSE06 (255 atoms): 44 s on one H200.", "relaxation with HSE06, 2 runs (255 atoms): 53 to 74 s each on one H100.", "single point with HSE06 (255 atoms): 305 s on one H100.", "single point with LAK, 2 runs (255 atoms): 1,233 to 1,754 s each on 32 vCPUs (AMD EPYC)."]}